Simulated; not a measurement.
{"material": "amorphous La₂Hf₂O₇", "defect": "Ge in place of Hf", "method": "These results are calculated by density functional theory, in the hybrid HSE06 unless a key names another functional. The film is modelled by 6 periodic cells, with no surface, which were chosen from 8 for a low energy and a wide gap. First the learned potential PET-MAD-S 1.6 quenched them from the melt at about 80 K/ps, with springs to keep hot anions from pairing. r²SCAN then aged each by keeping whichever of over 100 local disturbances lowered it, and r²SCAN+rVV10 relaxed it to zero stress. Plain r²SCAN then relaxed its atoms once more. Each site is a random Hf atom of a cell. The film only relaxes about the defect, and isn't melted or annealed with it, so an impurity that was there during growth may be bonded otherwise. Our plane-wave PAW DFT code relaxed each charge at fixed volume and spin, first in r²SCAN (500 eV) from distorted starts and from the neighbouring charges' structures, and then in HSE06 (450 eV) from the best of those, at Γ. Spin–orbit coupling and zero-point motion are left out. Charged cells have Kumagai and Oba's correction, and vertical levels that of Gake et al., both in our own code, with the film's dielectric constants from perturbation theory in r²SCAN, at Γ in one to three of its cells.", "known_error": "In our tests, mostly on vacancies, H and main-group guests in oxides and nitrides, a site's thermodynamic level in HSE06 moved by 0.05 eV in VASP at the same structures (root mean square), by 0.2 in a cell four times as large, and by 0.2 with 60% more starts, which moved a mean of six sites by 0.1. Most hardly moved, and a few by 1 eV or more. Those starts moved HSE06's vertical levels by 0.4 eV, and formation energies in both HSE06 and r²SCAN by 0.2, apart from two sites in Si₃N₄. Where we compared them, HSE06's gaps of such cells lay from about 1.5 eV under measured ones (SiO₂ and AlN) to about 1 over (Nb₂O₅), so whether a level near an edge is in a real film's gap isn't settled.", "check_against_measurements": "In HSE06, eleven vertical levels in amorphous oxides were 0.9 eV from measured absorption, photoemission and detrapping energies (root mean square), which misses our bar of 0.6, though an absorption also has the attraction that these leave out. The error in a change was 1.2 eV, against 2.1 for predicting none. HSE06's thermodynamic levels in two silicate glasses failed against redox potentials in melts: under 80% of pairs were in order, and changes were worse than predicting none. A melt compensates each charge and these cells don't, and the errors follow the defect's charge, by about 1 eV for each unit.", "definitions": "A level is the Fermi level at which two relaxed charges are equal in energy, whatever barrier lies between them. A vertical level keeps the atoms of its first charge, and has no attraction between electron and hole. Each method's edges are its own highest filled and lowest empty levels of the same cell with nothing added. They can be tail states, and they and the film's own traps can lie on the miscoordinated atoms that a fast quench leaves. U is the level at which a charge gains an electron less that at which it loses one. It is given only at sites where every carrier is on or beside the defect, and the spin on the Ge changes in both steps with no bond between anions made or broken, so its mean needn't be the difference of the mean levels. A carrier counts as spread if under about half of it lies in a sphere of 15 atoms' volume. So small a cell can't hold a shallow, hydrogen-like state. A state with no unpaired electron is spin-restricted. Each method has its own state of each charge, which is the lowest that it found, except that one with a spread carrier has to be 0.7 eV lower to count, and one with a carrier trapped elsewhere 0.5 eV. Charges that weren't tried can be lower, as the film itself can trap further carriers. A bond is any contact within 0.45 Å of the covalent radii's sum that no third atom bridges at over 80°. Formation energies have the Fermi level at the method's own valence edge, and exchange atoms with Ge and hcp Hf. They leave out what the glass itself gained, where undoing the defect shows a gain. If the Ge held all the change, its formal valence would be the charge plus 4. An atom's spin or share is that in its Voronoi cell.", "charges_tried": ["+1", "0", "−1", "−2"], "site": "5 of 6", "place_angstrom": [1.85, 5.92, 2.36], "bonds_of_the_Hf_that_was_there_in_r2scan": "O at 2.00, O at 2.08, O at 2.13, O at 2.14, O at 2.14, O at 2.17 Å", "the_host_cells_atoms_by_number_of_bonds_in_r2scan": {"Hf": {"5": 2, "6": 14, "7": 4}, "La": {"5": 2, "6": 7, "7": 5, "8": 5, "9": 1}, "O": {"3": 24, "4": 44, "5": 2}}, "structure_before_relaxing_made_from_the_r2scan_host": {"lattice_angstrom": [[11.899, -0.365, -0.231], [-0.368, 11.691, 0.046], [-0.236, 0.042, 11.936]], "positions_angstrom": {"Hf1": [4.36, 4.83, 10.42], "Hf2": [-0.36, 4.42, 7.81], "Hf3": [10.73, 1.44, 4.86], "Hf4": [8.72, 1.17, 11.61], "Hf5": [6.65, 6.74, 0.29], "Hf6": [11.74, 10.72, 6.38], "Hf7": [5.4, 2.03, 7.09], "Hf8": [2.79, 7.73, 11.57], "Hf9": [5.61, 8.45, 5.95], "Hf10": [6.0, 10.25, 0.56], "Hf11": [6.5, 5.55, 7.18], "Hf12": [2.76, 11.02, 0.64], "Hf13": [8.7, 8.66, 7.18], "Hf14": [7.12, 3.21, 9.58], "Hf15": [0.74, 11.74, 2.92], "Hf16": [0.23, 8.79, 0.29], "Hf17": [10.09, 6.16, 1.78], "Hf18": [4.62, 1.49, 10.52], "Hf19": [5.5, 7.94, 9.35], "La20": [-0.14, 8.06, 8.84], "La21": [0.71, 4.79, 11.11], "La22": [3.4, 2.8, 1.83], "La23": [7.31, 3.71, 1.19], "La24": [11.99, 7.3, 4.8], "La25": [2.93, 6.33, 7.58], "La26": [9.12, 5.72, 10.31], "La27": [10.98, 2.93, 1.85], "La28": [7.02, 1.03, 3.57], "La29": [3.44, -0.05, 5.24], "La30": [1.87, 1.81, 8.21], "La31": [3.19, 10.28, 8.99], "La32": [7.8, 8.74, 3.3], "La33": [9.36, 0.71, 7.9], "La34": [5.45, 5.25, 4.05], "La35": [9.36, 4.45, 4.96], "La36": [8.66, 9.44, 10.55], "La37": [0.07, 0.48, 10.92], "La38": [1.88, 3.38, 5.0], "La39": [3.7, 8.69, 3.12], "O40": [1.29, 7.78, 7.06], "O41": [9.64, 0.12, 10.1], "O42": [6.62, 1.69, 10.95], "O43": [0.68, 1.42, 6.04], "O44": [7.0, 8.5, 1.05], "O45": [8.78, 3.09, 10.68], "O46": [7.85, 4.75, 8.45], "O47": [10.32, 2.72, 6.73], "O48": [5.09, 5.92, 8.73], "O49": [0.65, 10.6, 4.66], "O50": [2.71, 0.61, 10.42], "O51": [10.71, 8.88, 6.57], "O52": [8.85, 2.06, 4.51], "O53": [3.42, 2.11, 6.47], "O54": [6.28, 10.62, 2.55], "O55": [11.52, 3.2, 4.21], "O56": [5.49, 9.63, 10.47], "O57": [7.5, 9.18, 5.56], "O58": [4.84, 6.54, 6.11], "O59": [4.14, 9.15, 0.79], "O60": [2.59, 5.08, 9.62], "O61": [9.22, 4.46, 2.61], "O62": [2.23, 7.07, 4.05], "O63": [4.69, 6.82, 11.15], "O64": [7.81, 10.96, 0.09], "O65": [1.83, 11.06, 7.26], "O66": [4.22, 9.64, 5.16], "O67": [-0.05, 6.1, 2.98], "O68": [11.06, 9.44, 10.42], "O69": [7.27, 1.94, 8.03], "O70": [8.5, 1.77, 1.54], "O71": [8.41, 5.88, 0.6], "O72": [2.38, 1.5, 3.67], "O73": [8.27, 10.13, 8.27], "O74": [9.85, 11.44, 5.93], "O75": [7.48, 5.72, 5.44], "O76": [6.91, 7.59, 7.59], "O77": [1.32, 3.99, 1.63], "O78": [6.42, 4.71, 10.98], "O79": [11.2, 5.35, 9.08], "O80": [2.66, 5.85, 12.44], "O81": [10.92, 1.37, 0.15], "O82": [5.02, 3.19, 9.2], "O83": [7.24, 7.44, 10.39], "O84": [5.66, 3.89, 6.37], "O85": [4.77, 9.0, 7.75], "O86": [11.01, 5.53, 6.2], "O87": [10.32, 7.76, 0.46], "O88": [5.79, 7.75, 3.93], "O89": [1.85, 9.72, 11.23], "O90": [11.32, 0.68, 3.07], "O91": [0.34, 10.52, 1.32], "O92": [1.78, 7.91, 1.48], "O93": [3.21, 4.65, 3.4], "O94": [5.77, 2.87, 2.82], "O95": [1.49, 4.3, 7.12], "O96": [9.46, 7.66, 8.78], "O97": [2.02, 0.97, 1.05], "O98": [0.25, 3.07, 9.37], "O99": [-0.05, 0.22, 8.43], "O100": [5.94, 5.64, 1.81], "O101": [0.79, 7.34, 10.96], "O102": [4.95, 0.15, 0.26], "O103": [3.96, 3.14, 11.55], "O104": [9.7, 7.32, 3.42], "O105": [10.92, 4.94, 0.22], "O106": [3.21, 7.97, 9.54], "O107": [2.75, 10.79, 2.68], "O108": [4.66, 0.71, 8.61], "O109": [5.71, 0.85, 5.55], "Ge110": [1.85, 5.92, 2.36]}}, "gap_in_hse06_ev": 5.45, "gap_in_r2scan_ev": 4.37, "levels": [{"charges": "+1/0", "above_valence_edge_in_hse06_ev": 0.85, "below_conduction_edge_in_hse06_ev": 4.6, "above_valence_edge_in_r2scan_ev": 0.26, "notes_on_hse06": ["Here the spin changes on the atoms beside the Ge, and hardly on the Ge itself."]}, {"charges": "0/−1", "above_valence_edge_in_hse06_ev": 4.42, "below_conduction_edge_in_hse06_ev": 1.03, "above_valence_edge_in_r2scan_ev": 3.54}, {"charges": "−1/−2", "above_valence_edge_in_hse06_ev": 2.47, "below_conduction_edge_in_hse06_ev": 2.98, "above_valence_edge_in_r2scan_ev": 1.79}, {"charges": "0/−2", "above_valence_edge_in_hse06_ev": 3.45, "below_conduction_edge_in_hse06_ev": 2.0, "above_valence_edge_in_r2scan_ev": 2.66}], "vertical_levels": [{"from_charge": "+1", "to_charge": "0", "above_valence_edge_in_hse06_ev": 2.82, "below_conduction_edge_in_hse06_ev": 2.63}, {"from_charge": "−1", "to_charge": "0", "above_valence_edge_in_hse06_ev": 1.64, "below_conduction_edge_in_hse06_ev": 3.81}, {"from_charge": "−1", "to_charge": "−2", "above_valence_edge_in_hse06_ev": 4.49, "below_conduction_edge_in_hse06_ev": 0.96}, {"from_charge": "−2", "to_charge": "−1", "above_valence_edge_in_hse06_ev": 0.96, "below_conduction_edge_in_hse06_ev": 4.49}], "u_by_charge_in_hse06_ev": {"−1": -1.95}, "states_in_hse06": [{"charge": "+1", "unpaired_electrons": 1, "carriers": "on or beside the defect", "lowest_of_the_charges_tried_at_fermi_levels": "below 0.85 eV", "formation_energy_in_r2scan_ev": 5.48, "correction_included_in_hse06_ev": -0.07, "bonds_of_the_added_Ge": "O at 1.77, O at 1.81, O at 1.82, O at 1.94, O at 1.98 Å", "atoms_with_most_spin": [{"atom": "O105", "spin": 0.5, "from_the_added_atom_angstrom": 3.6, "bonds": "Hf at 2.16, La at 2.40, La at 2.64, La at 2.69 Å"}, {"atom": "O67", "spin": 0.47, "from_the_added_atom_angstrom": 2.0, "bonds": "Ge at 1.98, Hf at 2.06, Hf at 2.73 Å"}], "other_minima": [{"uncorrected_energy_over_this_in_hse06_ev": 0.11, "unpaired_electrons": 1, "carriers": "some trapped elsewhere in the film"}, {"uncorrected_energy_over_this_in_hse06_ev": 0.21, "unpaired_electrons": 1}], "unpaired_electrons_tried_in_either_method": [1], "starts": {"HSE06": 4, "r²SCAN": 14}, "largest_force_ev_per_angstrom": 0.015, "relaxed_positions_of_atoms_that_moved_over_0.15_angstrom": {"Hf12": [2.75, 10.7, 0.88], "Hf16": [0.13, 8.75, 0.4], "La22": [3.47, 2.63, 1.85], "La24": [11.87, 7.41, 4.95], "La26": [9.0, 5.76, 10.16], "La37": [0.2, 0.4, 11.01], "La39": [3.53, 8.42, 3.15], "O45": [8.89, 2.98, 10.46], "O50": [2.63, 0.98, 10.21], "O54": [6.48, 10.67, 2.56], "O59": [4.31, 9.11, 0.92], "O60": [2.62, 5.17, 9.81], "O62": [1.79, 6.76, 3.76], "O66": [4.04, 9.41, 5.16], "O67": [0.18, 6.43, 1.84], "O70": [8.64, 1.85, 1.48], "O80": [2.68, 6.25, 12.95], "O87": [10.14, 7.84, 0.46], "O89": [2.04, 9.88, 11.04], "O92": [1.95, 8.67, 1.32], "O97": [2.15, 0.8, 1.1], "O98": [0.24, 3.27, 9.35], "O100": [6.09, 5.62, 1.84], "O103": [4.09, 3.19, 11.65], "O104": [9.84, 7.19, 3.45], "O107": [2.72, 10.66, 2.92], "O108": [4.82, 0.64, 8.69], "Ge110": [1.91, 5.62, 2.35]}}, {"charge": "0", "unpaired_electrons": 0, "lowest_of_the_charges_tried_at_fermi_levels": "above 0.85 eV and below 3.45 eV", "formation_energy_in_r2scan_ev": 5.74, "bonds_of_the_added_Ge": "O at 1.75, O at 1.77, O at 1.77, O at 1.80 Å", "other_minima": [{"uncorrected_energy_over_this_in_hse06_ev": 0.07, "unpaired_electrons": 0}], "unpaired_electrons_tried_in_either_method": [0], "starts": {"HSE06": 3, "r²SCAN": 12}, "largest_force_ev_per_angstrom": 0.018, "relaxed_positions_of_atoms_that_moved_over_0.15_angstrom": {"Hf2": [-0.41, 4.57, 7.76], "Hf4": [8.87, 1.18, 11.49], "Hf8": [2.82, 7.93, 11.58], "Hf12": [2.88, 10.76, 0.88], "Hf14": [7.18, 3.12, 9.44], "Hf16": [0.07, 8.72, 0.52], "Hf17": [10.0, 6.13, 1.6], "La20": [-0.13, 8.19, 8.97], "La21": [0.54, 4.82, 11.06], "La22": [3.49, 2.67, 1.94], "La23": [7.21, 3.62, 1.06], "La24": [11.85, 7.43, 4.94], "La26": [8.98, 5.8, 10.22], "La30": [1.8, 1.95, 8.23], "La33": [9.48, 0.82, 8.07], "La37": [0.24, 0.37, 11.02], "La39": [3.57, 8.44, 3.14], "O41": [9.84, -0.04, 10.18], "O42": [6.7, 1.82, 11.0], "O45": [8.99, 2.68, 10.06], "O50": [2.66, 1.08, 10.24], "O54": [6.54, 10.67, 2.57], "O59": [4.38, 9.13, 0.96], "O60": [2.61, 5.1, 9.83], "O62": [1.89, 6.66, 3.88], "O66": [4.05, 9.45, 5.17], "O67": [0.14, 6.95, 1.92], "O68": [11.21, 9.38, 10.53], "O69": [7.28, 1.87, 7.89], "O70": [8.7, 1.9, 1.38], "O74": [9.82, 11.57, 6.02], "O77": [1.31, 4.32, 1.78], "O78": [6.55, 4.66, 10.83], "O79": [11.21, 5.51, 9.07], "O80": [2.72, 6.49, 13.14], "O81": [11.09, 1.49, 0.04], "O86": [10.9, 5.65, 6.13], "O87": [10.06, 7.7, 0.24], "O89": [2.21, 9.96, 11.02], "O91": [-0.16, 10.48, 1.5], "O92": [1.97, 8.85, 1.28], "O93": [3.49, 4.21, 3.59], "O94": [5.81, 2.68, 2.7], "O97": [2.05, 0.68, 1.08], "O98": [0.17, 3.29, 9.3], "O101": [0.87, 7.41, 11.12], "O103": [4.19, 3.22, 11.7], "O104": [9.76, 7.18, 3.38], "O105": [10.71, 4.78, 0.1], "O107": [2.76, 10.7, 2.93], "O108": [4.85, 0.65, 8.7], "Ge110": [1.63, 5.99, 2.26]}}, {"charge": "−1", "unpaired_electrons": 1, "carriers": "on or beside the defect", "formation_energy_in_r2scan_ev": 9.28, "correction_included_in_hse06_ev": 0.21, "bonds_of_the_added_Ge": "O at 1.79, O at 1.82, O at 1.95, O at 2.22 Å", "atoms_with_most_spin": [{"atom": "Ge110", "spin": 0.46}, {"atom": "O93", "spin": 0.12, "from_the_added_atom_angstrom": 2.2, "bonds": "Ge at 2.22, La at 2.35, La at 2.41, La at 2.41 Å"}, {"atom": "O67", "spin": 0.12, "from_the_added_atom_angstrom": 2.0, "bonds": "Ge at 1.95, Hf at 2.09, Hf at 2.19 Å"}], "other_minima": [{"uncorrected_energy_over_this_in_hse06_ev": 0.09, "unpaired_electrons": 1}], "unpaired_electrons_tried_in_either_method": [1], "starts": {"HSE06": 2, "r²SCAN": 18}, "largest_force_ev_per_angstrom": 0.015, "relaxed_positions_of_atoms_that_moved_over_0.15_angstrom": {"Hf1": [4.51, 4.8, 10.35], "Hf2": [-0.4, 4.59, 7.76], "Hf8": [2.82, 7.94, 11.6], "Hf12": [2.89, 10.77, 0.83], "Hf14": [7.2, 3.16, 9.43], "Hf15": [0.54, 11.55, 3.0], "Hf16": [0.02, 8.7, 0.69], "Hf17": [10.02, 6.08, 1.63], "La20": [-0.1, 8.24, 9.07], "La22": [3.23, 2.66, 1.76], "La23": [7.13, 3.63, 1.07], "La24": [11.87, 7.49, 4.96], "La30": [1.84, 1.97, 8.25], "La31": [3.32, 10.32, 8.87], "La33": [9.43, 0.83, 8.03], "La34": [5.37, 5.17, 3.96], "La39": [3.63, 8.53, 3.15], "O40": [1.22, 7.81, 7.2], "O41": [9.76, 0.0, 10.12], "O44": [7.17, 8.54, 1.07], "O45": [8.99, 2.73, 10.12], "O49": [0.6, 10.54, 4.8], "O50": [2.65, 1.2, 10.36], "O54": [6.5, 10.7, 2.56], "O59": [4.39, 9.12, 0.94], "O60": [2.65, 5.08, 9.79], "O61": [9.38, 4.42, 2.57], "O62": [1.97, 7.01, 4.04], "O66": [4.12, 9.52, 5.2], "O67": [0.12, 7.0, 2.07], "O68": [11.23, 9.49, 10.73], "O70": [8.59, 1.91, 1.4], "O71": [8.29, 5.78, 0.59], "O74": [9.84, 11.57, 6.04], "O75": [7.37, 5.65, 5.31], "O77": [1.33, 3.55, 1.05], "O78": [6.58, 4.68, 10.81], "O79": [11.2, 5.55, 9.04], "O80": [2.65, 6.55, 13.24], "O86": [10.94, 5.65, 6.09], "O87": [10.06, 7.56, 0.12], "O89": [2.34, 9.96, 10.95], "O91": [-0.43, 10.14, 1.98], "O92": [1.96, 8.96, 1.23], "O93": [3.14, 4.48, 3.34], "O95": [1.47, 4.45, 7.1], "O96": [9.5, 7.81, 8.88], "O97": [1.8, 0.42, 1.07], "O98": [0.18, 3.28, 9.28], "O101": [0.88, 7.44, 11.15], "O103": [4.31, 3.25, 11.72], "O104": [9.68, 7.14, 3.4], "O105": [10.75, 4.75, 0.15], "O107": [2.83, 10.75, 2.9], "Ge110": [1.72, 5.98, 2.55]}}, {"charge": "−2", "unpaired_electrons": 0, "carriers": "on or beside the defect", "lowest_of_the_charges_tried_at_fermi_levels": "above 3.45 eV", "formation_energy_in_r2scan_ev": 11.07, "correction_included_in_hse06_ev": 0.48, "bonds_of_the_added_Ge": "O at 1.86, O at 1.90, O at 1.92 Å", "other_minima": [{"uncorrected_energy_over_this_in_hse06_ev": 0.22, "unpaired_electrons": 0}], "unpaired_electrons_tried_in_either_method": [0, 2], "starts": {"HSE06": 2, "r²SCAN": 38}, "largest_force_ev_per_angstrom": 0.04, "relaxed_positions_of_atoms_that_moved_over_0.15_angstrom": {"Hf2": [-0.47, 4.67, 7.62], "Hf6": [11.78, 10.89, 6.48], "Hf12": [2.8, 10.78, 0.88], "Hf16": [0.13, 8.63, 0.51], "Hf17": [9.93, 6.19, 1.63], "La20": [-0.03, 8.27, 8.95], "La21": [0.67, 4.87, 10.97], "La22": [3.11, 2.92, 1.64], "La24": [11.82, 7.56, 4.9], "La26": [9.13, 5.85, 10.21], "La27": [10.99, 2.85, 1.68], "La30": [1.84, 2.19, 8.31], "La33": [9.51, 0.9, 7.97], "La34": [5.46, 5.1, 3.99], "La35": [9.26, 4.51, 4.76], "La37": [0.18, 0.46, 11.04], "La39": [3.68, 8.48, 3.21], "O40": [1.13, 7.71, 7.06], "O47": [10.27, 2.91, 6.53], "O50": [2.63, 0.97, 10.2], "O51": [10.7, 9.04, 6.61], "O55": [11.62, 3.24, 4.0], "O56": [5.31, 9.58, 10.45], "O59": [4.2, 9.08, 0.92], "O60": [2.63, 4.54, 9.29], "O61": [9.32, 4.43, 2.45], "O62": [1.91, 7.13, 4.07], "O63": [4.73, 6.95, 11.04], "O64": [7.74, 10.93, -0.05], "O67": [-0.19, 7.48, 2.41], "O68": [11.15, 9.5, 10.62], "O71": [8.34, 5.8, 0.45], "O74": [9.88, 11.62, 5.99], "O77": [1.12, 3.32, 0.75], "O79": [11.19, 5.6, 8.92], "O80": [2.79, 5.65, 11.74], "O81": [10.83, 1.03, 0.31], "O86": [10.8, 5.7, 5.97], "O87": [10.07, 7.76, 0.19], "O91": [0.46, 10.34, 1.49], "O92": [2.05, 7.8, 1.42], "O93": [3.41, 4.32, 3.51], "O94": [6.07, 2.97, 2.94], "O95": [1.36, 4.52, 6.92], "O96": [9.52, 7.83, 8.81], "O97": [2.12, 0.76, 1.1], "O98": [-0.04, 3.29, 9.13], "O99": [0.02, 0.32, 8.52], "O102": [4.86, 0.01, 0.16], "O103": [4.18, 3.14, 11.66], "O104": [9.34, 7.12, 3.38], "O106": [2.9, 7.89, 9.45], "O107": [2.79, 10.62, 2.9], "O108": [4.87, 0.57, 8.68], "Ge110": [1.34, 6.36, 2.48]}}]}